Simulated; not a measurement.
{"formula": "Sc4TaRh5", "space_group": "P4/mmm", "property": "plasma frequency and Fermi velocity", "method": {"name": "r²SCAN", "program": "The DFT code and BoltzTraP2 26.3.1", "known_error": "In our tests on 28 metals, its plasma frequencies missed the measured ones by 13% in the median and were mostly too high, most of all in the magnets Fe and FeSn, at 1.7 and 2.6 times the measured."}, "notes": ["BoltzTraP2 interpolated the bands from 144 irreducible k-points. The sums over the Fermi surface are at 300 K, without spin–orbit coupling. The plasma frequency is Drude's, unscreened. All electrons are taken to have one mean free path λ, which isn't calculated. Correlations that make electrons heavier are left out."], "values": {"plasma_frequency_eV": 3.77, "rms_fermi_velocity_1e5_m_per_s": 4.19, "resistivity_times_mean_free_path_1e-16_ohm_m2": 15.7, "lowest_plasma_frequency_eV": 3.19, "highest_plasma_frequency_eV": 4.73, "resistivity_times_mean_free_path_along_best_axis_1e-16_ohm_m2": 11.0, "resistivity_times_mean_free_path_along_worst_axis_1e-16_ohm_m2": 20.1}, "structure": {"cell": {"a": 3.169, "c": 16.405}, "sites": [["Sc", "2g", 0, 0, 0.2014], ["Sc", "2g", 0, 0, 0.4004], ["Ta", "1a", 0, 0, 0], ["Rh", "1d", 0.5, 0.5, 0.5], ["Rh", "2h", 0.5, 0.5, 0.0942], ["Rh", "2h", 0.5, 0.5, 0.2991]], "relaxed_in": "r²SCAN", "starting_structure": "a calculated one from the Alexandria database"}, "ground_state": {"method": "r²SCAN", "program": "dft", "energy_above_hull_meV_per_atom": 49, "magnetic_order": "none"}, "notes_on_the_results": {"notes": ["The plasma frequency is 3.19 eV in the ab plane and 4.73 along c, with a root mean square of 3.77. On their own k-mesh, these sums have 0.51 states per eV and atom at the Fermi level.", "The resistivity times λ is 20.1 × 10⁻¹⁶ Ω m² in the ab plane and 11.0 along c, with a harmonic mean of 15.7."]}, "run_times": {"this_property": ["r²SCAN single point with band energies (10 atoms, 288 k-points, bands at 63 k-points): 17 s on 4 vCPUs (AMD EPYC).", "r²SCAN single point with band energies, 2 runs (10 atoms, 288 k-points): 11 s (bands at 144 k-points) and 17 s (bands at 320 k-points) on 16 vCPUs (AMD EPYC).", "BoltzTraP2, band interpolation and Boltzmann transport, 2 runs (10 atoms): 5 s (8 bands, 63 irreducible k-points) and 5 s (9 bands, 144 irreducible k-points) on 4 vCPUs (AMD EPYC).", "Together these used 9.3 vCPU-minutes."]}}